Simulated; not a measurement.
{"formula": "Y3InO", "space_group": "P-1", "property": "relaxed structure and formation energy", "method": {"name": "r²SCAN+rVV10", "program": "dft"}, "notes": ["A learned potential took the relaxation's first steps, and DFT finished it. No distortion of lower symmetry was looked for, except any that an order of spins or orbitals brings, so the crystal may be unstable against one.", "In our tests the cohesive energies of 22 transition metals missed by 0.4 eV per atom on average, and a compound carries its elements' errors in proportion.", "The states at the Fermi level are averaged over about 0.1 eV.", "A label such as Y1 counts that element's sites, in the structure's order."], "structure": {"cell": {"a": 6.41, "b": 6.693, "c": 6.809, "alpha": 91.57, "beta": 117.09, "gamma": 98.69}, "sites": [["Y", "2i", 0.0262, 0.2086, 0.3604], ["Y", "2i", 0.1674, 0.3683, 0.9202], ["Y", "2i", 0.4164, 0.8927, 0.2147], ["In", "2i", 0.3978, 0.6234, 0.6044], ["O", "2i", 0.1079, 0.6832, 0.9658]], "relaxed_in": "r²SCAN+rVV10", "before_relaxation": {"source": "a calculated one from the Alexandria database", "space_group": "P-1", "cell": {"a": 6.48, "b": 6.71, "c": 6.852, "alpha": 92.4, "beta": 116.93, "gamma": 98.28}, "sites": [["Y", "2i", 0.0279, 0.2055, 0.3564], ["Y", "2i", 0.1647, 0.3669, 0.9152], ["Y", "2i", 0.4252, 0.8901, 0.217], ["In", "2i", 0.3966, 0.6247, 0.6084], ["O", "2i", 0.1078, 0.6864, 0.9685]]}}, "values": {"formation_energy_eV_per_atom": -1.543, "energy_above_hull_meV_per_atom": 70, "cohesive_energy_eV_per_atom": 5.25, "band_gap_eV": 0.0, "states_at_fermi_level_per_eV_per_atom": 0.33, "unenhanced_sommerfeld_coefficient_mJ_per_K2_per_mol_of_atoms": 0.78, "density_g_per_cm3": 5.17, "volume_Å3_per_atom": 25.55, "magnetic_order": "antiferromagnetic", "kind_of_order_is_decided_in_this_method": true, "net_moment_μB_per_formula_unit": 0.0, "dimensions_of_bonding": 3, "is_polar": false, "nearest_neighbours_Å": {"Y–O": 2.17, "In–In": 2.95}, "neighbours": {"Y1": "1 O at 2.18 Å, 3 In (1 at 3.19, 1 at 3.21 and 1 at 3.59 Å) and 6 Y at 3.48 to 3.65 Å", "Y2": "2 O at 2.22 and 2.24 Å (78° apart), 3 In (1 at 3.16, 1 at 3.47 and 1 at 3.76 Å) and 7 Y at 3.47 to 3.82 Å", "Y3": "1 O at 2.17 Å, 2 In at 3.27 and 3.28 Å and 8 Y at 3.56 to 3.82 Å", "In": "1 In at 2.95 Å and 9 Y at 3.16 to 3.87 Å", "O": "4 Y at 2.17 to 2.24 Å [OY₄ tetrahedron, angles 102 to 115°]"}, "lowest_mixture_of_other_formulas": [{"formula": "Y2In", "space_group": "P6_3/mmc", "share_of_atoms": 0.6, "formation_energy_eV_per_atom": -0.504, "structure_is_from": "the Materials Project"}, {"formula": "Y2O3", "space_group": "Ia-3", "share_of_atoms": 0.333, "formation_energy_eV_per_atom": -3.922, "structure_is_from": "the Materials Project"}, {"formula": "Y", "share_of_atoms": 0.067}], "energy_above_that_mixture_meV_per_atom": 67}, "notes_on_the_results": {"notes": ["The hull is built from a list of measured and predicted phases of these elements, in the same method. Most of those were relaxed by a learned potential and then loosely by DFT, which in a few left the potential's cell as it was. Unlike the crystal, the competing phases and elements weren't searched for opposed orders of spins that no one atom holds, which could lower some of them.", "The formation energy is relative to hcp Y (ferromagnetic in r²SCAN+rVV10, unlike the real metal; the moments lower that metal by about 40 meV per Y atom), fcc In and O₂ molecules.", "The crystal lies 70 meV per atom above another structure of this formula, one built by analogy with a form of Pr₃InO, in space group Pm-3m. That structure has a formation energy of −1.613 eV per atom and 21.5 Å³ per atom, and is listed with 5 atoms in its primitive cell. On its own mesh of k-points, that structure's gap is zero in r²SCAN+rVV10.", "Each spin is spread over several atoms or lies between them. The spin density's absolute value adds up to 0.91 μB per formula unit, and the moments within atomic spheres, without their signs, to 0.08. The state that counts as parallel spins has a net moment of 0.68 μB per formula unit, though part of that state's own spin density is opposed, so that its absolute value adds up to 0.89. DFT often gives a metal weak moments that the real one lacks, so this one's may not be real."], "on_the_method": {"known_error": "On compounds with a large volume per atom in our tests, it missed measured formation enthalpies by 0.06 eV per atom and volumes by 1.7% on average. Its competing phases and elements may have used any of our builds. Put on one zero, their energies agreed within 0.13 meV per atom in nine of ten, but about one magnetic run in fifty ended in another state."}}, "run_times": {"relaxation_and_ground_state": ["The learned potential PET-MAD, first guess at the structure, which DFT may not use (10 atoms): 10 s on 4 vCPUs (AMD EPYC).", "r²SCAN+rVV10 single point, 12 runs: from 13 s (10 atoms, 140 k-points, spin-polarised, light settings) to 2.9 min (10 atoms, 384 k-points, spin-polarised) on 16 vCPUs, summing to 9.0 min.", "r²SCAN+rVV10 relaxation, 2 runs (10 atoms, 180 k-points): 44 s (7 steps) and 1.8 min (spin-polarised, 6 steps) on 16 vCPUs (Intel Xeon).", "r²SCAN+rVV10 single point, 20 runs (spin-polarised, light settings): from 31 s (10 atoms, 64 k-points) to 2.6 min (20 atoms, 32 k-points) on 4 vCPUs (Intel Xeon), summing to 25 min.", "r²SCAN+rVV10 single point, 7 runs (20 atoms, 192 k-points, spin-polarised): 2.0 to 8.3 min each on 16 vCPUs (Intel Xeon), summing to 23 min.", "r²SCAN+rVV10 relaxation (20 atoms, 96 k-points, spin-polarised, 7 steps): 1.9 min on 16 vCPUs (Intel Xeon).", "r²SCAN+rVV10 single point with band energies (20 atoms, 192 k-points, bands at 274 k-points, spin-polarised): 5.6 min on 16 vCPUs (Intel Xeon).", "Together these used 13 vCPU-hours."]}}